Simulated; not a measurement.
{"formula": "Li2NpO3", "space_group": "Cmmm", "property": "magnetic ground state among collinear orders", "method": {"name": "r²SCAN", "program": "dft", "known_error": "On compounds of Ce, Yb and the actinides in our tests, it told rightly whether a magnet has a net moment or is an antiferromagnet in 29 of 41, and gave moments to 30 of 43 that have no magnetic order."}, "notes": ["The moments are spins alone, and a site's is that within a sphere whose radius is about 0.4 of its atom's shortest bond.", "A label such as O2 counts that element's sites, in the structure's order.", "The values with spin–orbit coupling rest on a further run, with no atom moved and the spins started along c. All the others leave it out. A small change in an actinide's spin doesn't show that the coupling matters little.", "A partly filled 5f shell has several states in r²SCAN, and a calculation can end in one that is up to 0.1 eV per atom above the lowest, with another gap and another ranking of the magnetic orders.", "The moments on neptunium are the spins alone, without the orbital moment, which opposes the spin and is usually as large or larger. The real moments on neptunium, and their order, may be quite different, or they may vanish.", "r²SCAN puts the filled 5f levels of neptunium too high and the empty ones too low, so the real gap may be much wider than r²SCAN's, as it was by 1.5 to 2 eV in our tests of three dioxides.", "With spin–orbit coupling a gap in r²SCAN is usually too narrow, so it needn't be nearer the real one than the gap without."], "caution": "Some of these results are doubtful; see the notes after them.", "values": {"magnetic_order": "antiferromagnetic", "kind_of_order_is_decided_in_this_method": true, "net_moment_μB_per_formula_unit": 0.0, "site_moments_μB": {"Np": [2.59, -2.59], "O2": [0.03, -0.03]}, "with_spin_orbit": {"sizes_of_spin_moments_μB": {"Np": 2.46}}, "without_it_on_the_same_k_points": {"sizes_of_spin_moments_μB": {"Np": 2.59}}, "list_of_orders_from_another_structure_or_filling": [{"order": "the ground state's order (spins opposed in none of the Np–Np pairs at 3.48 Å, all at 4.52 Å and half at 5.25 Å)", "energy_meV_per_magnetic_atom": -181}, {"order": "spins opposed in all of the Np–Np pairs at 3.48 Å, all at 4.52 Å and half at 5.25 Å", "energy_meV_per_magnetic_atom": -147}, {"order": "spins opposed in all of the Np–Np pairs at 3.48 Å, none at 4.52 Å and all at 5.25 Å", "energy_meV_per_magnetic_atom": -60}, {"order": "spins opposed in all of the Np–Np pairs at 3.48 Å, none at 4.52 Å and none at 5.25 Å", "energy_meV_per_magnetic_atom": -60}, {"order": "parallel spins", "energy_meV_per_magnetic_atom": 0}]}, "structure": {"cell": {"a": 4.478, "b": 9.545, "c": 3.514}, "sites": [["Li", "4i", 0, 0.1568, 0], ["Np", "2c", 0.5, 0, 0.5], ["O", "2d", 0, 0, 0.5], ["O", "4i", 0, 0.355, 0]], "relaxed_in": "r²SCAN", "starting_structure": "a calculated one, made by putting other elements into a structure from the Materials Project or the Crystallography Open Database and relaxing it with the learned potential PET-OMat"}, "ground_state": {"method": "r²SCAN", "program": "dft", "energy_above_hull_meV_per_atom": 47}, "notes_on_the_results": {"notes": ["By their coarse meshes of k-points, the list's energies can be several meV off.", "Spins are parallel out to 3.51 Å, and opposed in all of the Np–Np pairs at 4.48 Å and in half at 5.27 Å. The spins form alternating (110) layers, 4.1 Å apart. The pairs that O bridges at over 140° are Np–O–Np at 4.48 Å (180°), all opposed.", "This is the lowest state found from eight collinear starts. The list's distances and energies, per Np, are from rougher runs with fewer k-points, on the structure to which parallel spins first relaxed. With the two compared states relaxed and with the full k-points, this state lies 2.3 meV per Np below parallel spins. The list leaves out further states, from +0.5 up. In the list, the state at 0 is a metal.", "Parallel spins gain 183 meV per Np by a distortion that changes the crystal's symmetry, to which an opposed order led, and the comparison allows for that. Much of that gain may come from another filling of the f orbitals, and not from the atoms' moves.", "In its magnetic order, a distortion strains the crystal by up to 0.7% and shifts atoms by up to 0.05 Å, which is averaged out in the structure that is given.", "The list is from before parallel spins gained 183 meV per Np, so its differences hold much of that gain, and aren't couplings of the spins."]}}